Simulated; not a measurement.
{"formula": "CsInI4", "space_group": "P2_1/c", "property": "effective masses", "method": {"name": "r²SCAN+rVV10 without spin–orbit coupling or phonons, as the bare bands' conductivity masses, averaged over each edge's carriers at 300 K", "program": "The DFT code and BoltzTraP2 26.3.1", "known_error": "In our tests against HSE06 with spin–orbit coupling, r²SCAN's mean masses were 8% off for the electrons of 12 semiconductors and 13% off for the holes of nine, which were mostly too light."}, "notes": ["A carrier's mass is the harmonic mean over directions.", "The distance to the next band is the least at one k-point, among the states within 0.1 eV of the edge.", "Spin–orbit coupling on its heavy atoms can change the masses markedly.", "Values are capped at 50 mₑ. A heavier mass is only rough, and the interpolation's noise can make it far too light.", "Coordinates of k are in the reciprocal axes of the conventional cell.", "The remaining notes are on the crystal's structure and ground state.", "The gap of a halide in r²SCAN+rVV10 is typically 25 to 35% too narrow, by our tests.", "With spin–orbit coupling a gap in r²SCAN+rVV10 is usually too narrow, so it needn't be nearer the real one than the gap without."], "caution": "Some of these results are doubtful; see the notes after them.", "values": {"electron_mass_mₑ": 0.84, "electron_masses_by_direction_mₑ": {"at 5° from the normal to the ab plane": 0.46, "at 5° from a": 1.2, "along b": 1.8}, "electron_density_of_states_mass_mₑ": 1.3, "effective_density_of_conduction_states_at_300_K_per_cm3": 3.6e+19, "conduction_bottom_at": "zone-boundary point k = (0.5, 0, 0)", "distance_to_the_next_conduction_band_eV": 0.0, "hole_mass_mₑ": 1.4, "hole_masses_by_direction_mₑ": {"along c": 0.48, "along b": 9.9, "normal to the bc plane": "over 50"}, "hole_density_of_states_mass_mₑ": 3.6, "effective_density_of_valence_states_at_300_K_per_cm3": 1.7e+20, "valence_top_at": "zone-boundary point k = (0.5, 0, 0)", "distance_to_the_next_valence_band_eV": 0.0}, "structure": {"cell": {"a": 7.273, "b": 18.591, "c": 8.446, "beta": 105.59}, "sites": [["Cs", "4e", 0.1861, 0.132, 0.2914], ["In", "4e", 0.188, 0.6273, 0.7957], ["I", "4e", 0.1971, 0.1555, 0.7935], ["I", "4e", 0.276, 0.5482, 0.0803], ["I", "4e", 0.2752, 0.5466, 0.5569], ["I", "4e", 0.3594, 0.7418, 0.3563]], "relaxed_in": "r²SCAN+rVV10", "starting_structure": "a measured one from the Crystallography Open Database"}, "ground_state": {"method": "r²SCAN+rVV10", "program": "dft", "energy_above_hull_meV_per_atom": 0, "magnetic_order": "none"}, "notes_on_the_results": {"notes": ["Holes, whose edge lies at the zone-boundary point k = (0.5, 0, 0): 0.48 mₑ along c, 9.94 along b and 67 normal to the bc plane, with a harmonic mean of 1.37. Their density-of-states mass, with all bands and valleys, is 3.60 mₑ. At the edge's own wavevector, the next band lies 0.05 eV lower. Among the states within 0.1 eV of the edge, that vertical distance falls to zero.", "HSE06 puts the conduction bottom at Γ, so the electrons' masses may differ from these.", "With spin–orbit coupling the valence top is at Γ, so the holes' masses may differ from these.", "The remaining notes are on the crystal's structure and ground state.", "The ground state's band edges weren't searched for again with spin–orbit coupling, so its gap with that may be too wide."]}, "run_times": {"this_property": ["r²SCAN+rVV10 single point with band energies, 6 runs (24 atoms, 10 k-points): from 16 s (bands at 10 k-points) to 2.8 min (bands at 320 k-points) on 16 vCPUs (AMD EPYC), summing to 10 min.", "BoltzTraP2, band interpolation and Boltzmann transport (24 atoms, 12 bands, 416 irreducible k-points): 9 s on 4 vCPUs (Intel Xeon).", "Together these used 2.8 vCPU-hours."]}}